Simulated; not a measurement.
{"formula": "Ti2In5", "space_group": "P4/mbm", "property": "dilute substitutional solute", "of": {"solute": "Fe"}, "method": {"name": "r²SCAN supercell, relaxed in a fixed cell and corrected for its strain", "program": "dft", "known_error": "In pure non-magnetic metals, plain r²SCAN missed 22 measured heats of solution by 0.13 eV on average and up to 0.5, 32 changes of volume by 0.6 Å³ and up to 3.8, with transition metals' the worst, and 18 bindings with a vacancy by 0.07 eV and up to 0.2, and all three heats at saturation were 0.3 to 0.7 eV too high; no compound was checked; no magnet was checked in this functional."}, "notes": ["One atom of Fe took the place of one of In or Ti in an antiferromagnetic supercell of 56 atoms that repeats every 11.7 Å, and the atoms were relaxed in the fixed cell. Each of three unlike sites was calculated.", "An element's sites are numbered in the order in which the structure lists them.", "The remaining notes are on the crystal's structure and ground state.", "r²SCAN can give a metal moments that are too large, or that the real one lacks, and can choose the wrong order."], "structure": {"cell": {"a": 10.025, "c": 3.004}, "sites": [["Ti", "4g", 0.1796, 0.6796, 0], ["In", "2c", 0, 0.5, 0.5], ["In", "8j", 0.0641, 0.207, 0.5]], "relaxed_in": "r²SCAN", "starting_structure": "a measured one from the Crystallography Open Database"}, "values": {"replaces": "In", "site": ["In", "2c", 0, 0.5, 0.5], "heat_of_solution_from_its_element_eV": 0.5, "chemical_potential_of_the_replaced_atom_for_that_heat_from_its_element_eV": -0.24, "replaces_at_saturation": "Ti", "heat_of_solution_at_saturation_eV": 0.59, "change_of_volume_Å3_per_solute_atom": -7.8, "solute_moment_μB": 3.0}, "ground_state": {"method": "r²SCAN", "program": "dft", "energy_above_hull_meV_per_atom": 0, "magnetic_order": "antiferromagnetic"}, "notes_on_the_results": {"notes": ["Its heat of solution on In1 is 0.50 eV, counted from ferromagnetic bcc Fe (space group Im-3m). That is for the growth of the host that favours the solute most, with a chemical potential, counted from the element at 0 K, of −0.24 eV for In, in equilibrium with solid TiIn from the Materials Project. The heat would be 0.59 eV on Ti and 0.83 eV on In2, in the growth that favours each. So those differences needn't be site preferences. The Fe prefers the site of In1 to that of Ti by 0.67 eV where the host is grown poorest in In, and the site of Ti to that of In1 by 0.15 eV where it is poorest in Ti. At saturation the heat on Ti is 0.59 eV, with chemical potentials, counted from the elements at 0 K, of 0.00 eV for Fe and −0.88 eV for Ti, in equilibrium with elemental Fe and elemental In. The higher the heat at saturation, the less dissolves. r²SCAN puts the magnetic metal Fe too low in energy beside many of its compounds, so a heat that is counted from it may be some tenths of an eV too high, above all where the solute loses its moment.", "With the Fe on In1, relaxing moves the nearest atoms: 4 Ti by 0.06 Å inwards; 6 In by 0.14 Å inwards on average. The Fe stays on the site, and as nearest neighbours has 6 In at 2.84 to 2.91 Å and 4 Ti at 2.89 Å. By the cell's stress and the host's bulk modulus, each atom of Fe would shrink the crystal by 7.8 Å³, or 36% of a mean atom's volume. The Fe has a moment of 2.97 μB. A real solute's may fluctuate or be screened, which this calculation can't show, and its size and heat depend on it. The cell has a net moment of 2.68 μB, along the solute's.", "On Ti the Fe would change the volume by −3.8 Å³, has a moment of 3.08 μB, and has 10 In at 2.92 to 3.07 Å and 2 Ti at 2.99 Å. On In2 it would change the volume by −7.8 Å³, has a moment of 2.96 μB, and has 4 Ti at 2.78 to 3.20 Å and 6 In at 2.82 to 3.03 Å.", "No site between the atoms was calculated. Each cell was relaxed again after the Fe had been pushed 0.3 Å off its place, so that no symmetry could hold it. That gained no more than 0.02 eV. A lower form may still have been missed. Zero-point motion and the entropy of vibrations are left out."]}, "run_times": {"this_property": ["Choice of a supercell: 3 s on 16 vCPUs (AMD EPYC).", "r²SCAN single point, 12 runs (spin-polarised): from 31 s (14 atoms, 500 k-points) to 7.2 min (56 atoms, 5×5×5 k-mesh) on 16 vCPUs, summing to 31 min.", "r²SCAN relaxation in a fixed cell, 10 runs (56 atoms, 3×3×3 k-mesh, spin-polarised): from 93 s to 6.3 min (both of those: 4 steps) on 16 vCPUs (AMD EPYC), summing to 36 min.", "Together these used 18 vCPU-hours.", "Its runs, timed or not, include those on the perfect crystal, but not any shared ones behind its elements' energies and its competing phases."]}}